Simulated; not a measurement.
{"formula": "BiSb3Te6", "space_group": "R-3m", "property": "barrier to an ion's migration", "of": {"ion": "Te", "charge": -2, "mechanism": "vacancy", "path": "the easiest"}, "method": {"name": "r²SCAN+rVV10 in a supercell, on paths from nudged elastic bands in the learned potential PET-MAD", "program": "The DFT code, with UPET 0.3.1 and ASE 3.30 for the paths", "known_error": "For doubly charged ions in crystals without moments we have compared only four barriers with measurements, which plain r²SCAN missed by 0.1 to 0.3 eV, three of them too low."}, "notes": ["The barrier is the least energy, above the lowest form of one isolated vacancy, at which the hops that were found join into an endless path. The energy to make the vacancy, its binding to other defects, and zero-point motion are left out.", "The potential's own figures and the size corrections come from structures that the learned potential PET-MAD relaxed and DFT didn't. The potential was trained on r²SCAN, and has no notion of charge.", "Each energy has its own size correction, for the strain between the defect and its periodic copies, which the potential finds in a cell of 320 atoms.", "The limiting hop is that of DFT's path, and needn't be the one that sets the potential's own barrier.", "An element's sites are numbered in the order in which the structure lists them.", "The search follows a limited number of forms and hops, and can miss a lower path.", "Fixed settings of the search for hops, unless a run says otherwise: BFGS relaxes the defect's forms to 0.015 eV/Å or for 150 steps, whichever comes first. Each hop is first relaxed halfway along, in up to 5 of the roomiest ways past the atoms in between. Only hops that may bear on a barrier, and a few more, get a band, by one of those ways. Another way gets one only if its middle lies below that band's top, so a lower way can be missed. A band starts with 5 to 9 images between its ends, and has springs of 1 eV/Å² and the improved tangent. FIRE moves it to 0.3 eV/Å or for 25 steps, and then, with its top image climbing and looser limits for the others, to 0.04 eV/Å or for 80 steps. A band that passes a resting place is split there. A top image that hasn't settled is then moved on its own, by BFGS. A hop is given up if its ends relax to other places, if over 0.12 eV/Å is left on its top image, or if an atom jumps over 2.2 Å between images. In a larger cell BFGS relaxes each form and saddle to 0.01 eV/Å or for 110 steps, with a saddle kept from moving along its band. Any band still running 120 minutes into the search is stopped, and so is any relaxation at 180 minutes.", "Fixed settings of DFT's correction of a hop: it takes up to 10 quasi-Newton steps, which start from the potential's force constants and move no atom over 0.2 Å. They end once the next is predicted to change the energy by under 0.02 eV, or 0.06 after the last that is allowed, and that change is added. A saddle whose first forces reach 0.15 eV/Å (rms) is also tested by a step off it, if any step is left.", "The values leave out spin–orbit coupling.", "The remaining notes are on the crystal's structure and ground state.", "The ground state's band edges weren't searched for again with spin–orbit coupling, so its gap with that may be too wide. The ground state's two gaps alone don't show whether spin–orbit coupling has inverted the bands.", "Without spin–orbit coupling, the gap in r²SCAN+rVV10 of a compound of Pb, Bi or Po can be far wider than the real one, as it is in PbTe and Bi₂Te₃.", "With spin–orbit coupling a gap in r²SCAN+rVV10 is usually too narrow, unless the bands are inverted, so it needn't be nearer the real one than the gap without."], "caution": "Some of these results are doubtful; see the notes after them.", "structure": {"cell": {"a": 8.628, "c": 31.106}, "sites": [["Bi", "6c", 0, 0, 0.3984], ["Sb", "18h", 0.1659, 0.8341, 0.9363], ["Te", "3a", 0, 0, 0], ["Te", "6c", 0, 0, 0.2162], ["Te", "9e", 0.5, 0, 0], ["Te", "18h", 0.1621, 0.8379, 0.1192]], "relaxed_in": "r²SCAN+rVV10", "starting_structure": "an ordered model of a disordered alloy, made by putting other elements into a structure from the Materials Project or the Crystallography Open Database and relaxing it with the learned potential PET-OMat"}, "values": {"barrier_eV": 1.0, "path_crosses_the_crystal": "in the ab plane", "hops_calculated_in_DFT": [{"between": "Te2 and Te4", "length_Å": 3.87, "saddle_above_the_lowest_form_eV": 0.99}, {"between": "Te4 and Te4", "length_Å": 3.91, "direction": "along ⟨−2 2 1⟩", "saddle_above_the_lowest_form_eV": 1.0}], "energy_above_the_lowest_form_eV": {"Te2": 0.0, "Te1": 0.09, "Te4": 0.25, "Te3": 0.28}, "neighbours_of_the_moving_ion": {"at_the_limiting_saddle": "2 Bi at 2.97 Å and 2 Sb at 4.08 Å", "nearest_other_atom_there": "Te at 3.75 Å", "nearest_Bi_there_had_they_not_moved": "3.71 Å", "nearest_Bi_when_it_is_on_its_lattice_site": "1 at 3.06 Å"}, "size_correction_in_the_barrier_eV": 0.03, "by_the_learned_potential_alone": {"barrier_eV": 1.21, "energies_along_the_limiting_hop_without_size_correction_eV": [0.16, 0.3, 0.79, 1.02, 1.03, 1.02, 0.77, 0.35, 0.16], "limiting_hop_bows_by_Å": 0.2}}, "ground_state": {"method": "r²SCAN+rVV10", "program": "dft", "energy_above_hull_meV_per_atom": 0, "magnetic_order": "none"}, "notes_on_the_results": {"notes": ["The supercell has 80 atoms and repeats every 14.4 Å, with the crystal's lattice held. The vacancy is made by removing Te²⁻, against a uniform background charge, so no polaron goes with it.", "As the potential relaxes it, without DFT, the vacancy is lowest at Te2. It is 0.03 eV higher at Te1, 0.20 eV higher at Te4 and 0.22 eV higher at Te3.", "On the potential's vacancy and saddle, r²SCAN+rVV10 found forces of 0.14 eV/Å (rms). Relaxing them in r²SCAN+rVV10 moved atoms by up to 0.12 Å. That took 1 step for the vacancy and 2 steps for the saddle.", "Of 16 candidate hops, the potential has a finished band for 11. With no correction for the cell's size, it has the limiting hop's top at 1.03 eV. The lowest hops that this calculation left to the potential are one from Te2 to Te4, of 4.32 Å along a, with its top at 1.34 eV; one from Te4 to Te4, of 4.43 Å along a, at 1.60 eV; one from Te4 to Te4, of 4.19 Å along a, at 1.60 eV. Those with no finished band include one from Te2 to Te1, of 6.17 Å, whose roughly relaxed middle lies at 1.92 eV.", "Joining hops into one network in all three directions takes 1.25 eV without a size correction, by a calculation that rests partly on structures which only the potential relaxed.", "To the potential this lattice is squeezed, with a mean pressure of 0.9 GPa, which can shift its own values.", "In the supercell the potential has 1.19 eV for the saddle that limits its own easiest path, and on the same structures, with no atom moved, a second potential, PET-OMat, has 0.96 eV."]}, "run_times": {"this_property": ["The learned potential PET-MAD, relaxations and nudged elastic bands for a vacancy's hops, then single points of the smaller cell in PET-OMat (79 atoms, at least 11 paths, minima and saddles relaxed again with 319 atoms): 22 min on 16 vCPUs (AMD EPYC).", "The learned potential PET-MAD, finite-difference Hessian to precondition DFT's steps, 6 runs (79 atoms): 81 to 85 s each on 4 vCPUs (AMD EPYC), summing to 8.2 min.", "r²SCAN+rVV10 single point, 19 runs (79 atoms, 4 k-points, charged cell): 22 s to 1.7 min each on 16 vCPUs, summing to 14 min.", "Together these used 10 vCPU-hours."]}}